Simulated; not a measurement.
{"formula": "Sr(PF6)F", "space_group": "P-1", "property": "lattice thermal conductivity", "of": {"temperature_K": 300}, "method": {"name": "the phonons' Boltzmann equation with three-phonon, four-phonon and isotope scattering, and wave-like tunnelling between branches, on forces from r²SCAN", "program": "The DFT code, phono3py 4.13 and FourPhonon 1.3, with our own scripts for the force constants", "known_error": "In our tests near 300 K, some in PBEsol, crystals that were too anharmonic for this method or had imaginary modes came out at 0.3 to 4 times the measured value."}, "notes": ["The crystal is taken as perfectly ordered, and any mixing of its elements on one kind of site, as in a solid solution, would usually lower the conductivity, and greatly if their masses differ widely.", "An element's sites are numbered in the order in which the structure lists them.", "Wavevectors q are in the reciprocal axes of the conventional cell.", "The remaining notes are on the crystal's structure and ground state.", "The gap of a halide in r²SCAN is typically 25 to 35% too narrow, by our tests."], "caution": "Some of these results are doubtful; see the notes after them.", "values": {"conductivity_W_per_m_K": null}, "structure": {"cell": {"a": 4.607, "b": 7.026, "c": 7.57, "alpha": 104.43, "beta": 85.76, "gamma": 98.12}, "sites": [["Sr", "2i", 0.2377, 0.3163, 0.3312], ["P", "2i", 0.3371, 0.1857, 0.8135], ["F", "2i", 0.1187, -0.0138, 0.8257], ["F", "2i", 0.2, 0.1795, 0.6202], ["F", "2i", 0.0979, 0.319, 0.9214], ["F", "2i", 0.2556, 0.6031, 0.5882], ["F", "2i", 0.441, 0.619, 0.2031], ["F", "2i", 0.5268, 0.8084, 0.9934], ["F", "2i", 0.4216, -0.0483, 0.2928]], "relaxed_in": "r²SCAN", "starting_structure": "a guess, made by putting other elements into another crystal's structure, and relaxing or resizing it with learned potentials"}, "ground_state": {"method": "r²SCAN", "program": "dft", "energy_above_hull_meV_per_atom": 0, "magnetic_order": "none"}, "notes_on_the_results": {"notes": ["The conductivity isn't settled, since the calculation gives its phonons a mean width of 12.5% of their frequencies, which is too wide for the method, whose limit is 8%. That width may be the method's error, since the crystal has stiff bonds, with phonons up to 928 cm⁻¹, and where such bonds swing, as in a molecular ion, this method can overstate four-phonon scattering. Without four-phonon scattering, whose calculated rates are unsure once they are so high, the mean width would be 3.3%. The fitted force constants give no imaginary phonon.", "The solution itself came to 0.84 W/(m K), as a mean over directions. That and the figures below may be far off, and count as no values. In our tests, crystals that were too anharmonic mostly came out at 0.4 to 0.9 times their measured conductivities, but CuI at 4 times. The force constants were fitted to the forces in 142 randomly displaced supercells, with Born charges found by perturbation theory with r²SCAN.", "By direction, the solution came to 1.06 W/(m K) along a, 0.70 along b and 0.76 along c, and its principal values are 0.67, 0.77 and 1.08. The lowest lies 21° from the normal to a and c.", "The heat capacity is 2.37 MJ/(m³ K). In displacements as large as classical thermal motion's, the cubic forces are 14% of the harmonic ones. The strongest bonds set that figure, which says little of a loosely held atom. Over all the modes, most of which carry little heat, the phonons' widths are on average 12.5% of their frequencies, and would be 3.3% without four-phonon scattering. Four-phonon collisions make 40% of the scattering of those that carry the heat.", "Half of the heat is carried by phonons below 51 cm⁻¹, and nine tenths below 325, in a spectrum that reaches 928 and whose widest gap runs from 586 to 735. Half is carried by free paths of over 1.7 nm, in modes that hold 1.6% of the heat capacity. Half is carried by phonons that are faster than 2.1 km/s, and half by those that live longer than 0.89 ps. These medians follow whichever modes still carry the heat, so more scattering can raise them.", "By frequency, in steps of 100 cm⁻¹ from zero, the shares of the heat are 60, 17, 8, 9, 0 and 2%, with 4% above 600. By branch, counted from the lowest at each wavevector, the first 6 carry 23, 18, 10, 2, 1 and 1%, and the other 48 together 44%.", "These are the 8 modes with the largest shares of the heat on this mesh of 441 wavevectors, each with its number of equivalent wavevectors, its frequency, speed and lifetime, and their joint share: branch 1 at q = (1/9, 0, 0), ×2, 10 cm⁻¹, 3.7 km/s, 10 ps, 5.3%; branch 2 at q = (1/9, 0, 0), ×2, 19 cm⁻¹, 2.5 km/s, 11 ps, 2.5%; branch 2 at q = (0, 1/7, 0), ×2, 16 cm⁻¹, 2.8 km/s, 7.5 ps, 1.8%; branch 1 at q = (0, 1/7, −1/7), ×2, 12 cm⁻¹, 1.7 km/s, 19 ps, 1.8%; branch 1 at q = (1/9, 0, 1/7), ×2, 14 cm⁻¹, 4.0 km/s, 3.4 ps, 1.6%; branch 1 at q = (0, 0, 1/7), ×2, 7 cm⁻¹, 1.9 km/s, 17 ps, 1.6%; branch 3 at q = (1/9, 0, 1/7), ×2, 41 cm⁻¹, 4.2 km/s, 2.9 ps, 1.5%; branch 3 at q = (0, 0, 1/7), ×2, 24 cm⁻¹, 3.8 km/s, 3.6 ps, 1.4%. The modes nearest Γ also stand for the longer waves that the mesh misses, so their shares, and those of the lowest frequencies, depend on the mesh. The four-phonon rates are sampled at random, so the lifetime and share of a mode that is scattered mostly that way can be far off.", "It would be 65% higher without four-phonon scattering, the same with one isotope of each element, and the same by relaxation times, which treat every collision as resisting the flow. Tunnelling between modes gives 46% of it, or 0.39 W/(m K), which is left out of the shares of the heat above. Our own correction for the longest sound waves, which phono3py's mesh samples poorly, gives 7% of the conductivity. In grains of 100 nm, whose walls scatter every phonon, it is 0.80 W/(m K), or 95% as much. That includes 0.39 W/(m K) of tunnelling, which was calculated again with the walls' scattering added to the modes' widths. Of the heat in those grains, tunnelling aside, half is carried below 70 cm⁻¹ and nine tenths below 329, and the lowest three branches carry 48%. With tunnelling, the conductivity within such a grain is 1.03 W/(m K) along a, 0.67 along b and 0.72 along c. Tunnelling isn't calculated again for the mean values without four-phonon scattering and with one isotope of each element, but is held at 0.39 W/(m K).", "By the fitted force constants, the lowest optical mode at Γ is 58 cm⁻¹, moving the atoms mostly along a, with 75% of its kinetic energy on F (19% on F7 and 17% on F2) and 18% on P; and the lowest mode of the waves that double the cell, at q = (1/2, 1/2, 1/2), is 14 cm⁻¹, with 79% of its kinetic energy on F (31% on F3 and 13% on F6) and 16% on Sr. Under 40 cm⁻¹ the fit can be off by tens of cm⁻¹, and can hide a weak instability. A mode can be low because its atoms are heavy, so these shares needn't show which atom is held most loosely.", "At 300 K its phonons are strongly damped. Heat then also shifts their frequencies, which is left out, and can change the value by a third or more. The widths and the four-phonon share may be too high, and the conductivity too low, since the crystal has stiff bonds, with phonons up to 928 cm⁻¹, and where such bonds swing, as in a molecular ion, this method can overstate four-phonon scattering.", "In its harmonic spectrum, by frozen waves, a mode at Γ or on the zone's boundary is too soft, beside the calculation's noise, to be sure of its frequency or that it's real.", "The remaining notes are on the crystal's structure and ground state.", "The crystal's relaxation moved far from the starting structure."]}, "run_times": {"this_property": ["Drawing of randomly displaced supercells: 3 s on 4 vCPUs (AMD EPYC).", "r²SCAN single point, 24 runs: from 10 s to 20 s (both of those: 90 atoms, 2 k-points) on 4 vCPUs (AMD EPYC), summing to 5.8 min.", "r²SCAN single point, 122 runs: from 6 s (72 atoms, 4 k-points) to 21 s (90 atoms, 8 k-points) on 16 vCPUs (AMD EPYC), summing to 21 min.", "r²SCAN DFPT permittivity and Born charges with their ground state (18 atoms, 45 k-points, further k-points of its own for the field's response): 8 s on 16 vCPUs (AMD EPYC).", "phono3py and FourPhonon, phonon Boltzmann transport with three-phonon scattering and randomly sampled four-phonon processes, after a fit of force constants to given forces (18 atoms, 441 three-phonon q-points): 11 min on 16 vCPUs (AMD EPYC).", "Together these used 9.1 vCPU-hours."]}}